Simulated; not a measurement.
{"formula": "Ni3Pt4Ga2", "space_group": "C2/m", "property": "magnetocrystalline anisotropy and orbital moments", "method": {"name": "r²SCAN with spin–orbit coupling, in the projected form, by second variation, summed by tetrahedra, without the spins' canting", "program": "dft", "known_error": "On 20 ferromagnetic metals in our tests, given their measured structures and orders, it had the measured easy direction for 16 and the anisotropy constant within a factor of two for 10, but another order can reverse its sign. r²SCAN has no unique form for spins that can tilt. On 60 random magnets with small cells, in the DFT code but with smearing, older PAW data and coarser k-meshes, the spin–orbit part in its multicollinear form, which we trust less, differed from the projected form's by a median of 21%, and had the other sign for 6."}, "notes": ["The anisotropy field is 2K/M, the magnetic hardness is √(K/μ₀M²), and the bound on the energy product is for a coercivity as large as that field.", "With so heavy an element, second variation can be a third off a self-consistent result.", "The anisotropy is for 0 K, and includes the dipolar energy. We haven't tested the orbital moments against measurements.", "An element's sites are numbered as they come in the structure.", "The remaining notes are on the crystal's structure and ground state.", "r²SCAN can give a metal moments that are too large, or that the real one lacks, and can choose the wrong order."], "caution": "The crystal's structure or ground state is in some doubt; see the notes after the results.", "values": {"anisotropy_constant_MJ_per_m3": 1.46, "anisotropy_energy_meV_per_magnetic_atom": 0.37, "easy_axis": "[−0.43 0 1]", "hard_axis": "b", "direction_is_clear_of_the_k_point_error": true, "anisotropy_field_T": 17, "magnetic_hardness_parameter": 6.36, "bound_on_the_energy_product_kJ_per_m3": 9, "spin_magnetisation_T": 0.21, "orbital_moments_μB": {"spins along [−0.43 0 1]": {"Ni1": 0.019, "Ni2": 0.043, "Pt1": 0.026, "Pt2": 0.039}, "spins along [1 0 0.63]": {"Ni1": 0.022, "Ni2": 0.031, "Pt1": 0.032, "Pt2": 0.033}}}, "structure": {"cell": {"a": 8.116, "b": 3.872, "c": 7.933, "beta": 103.79}, "sites": [["Ni", "2a", 0, 0, 0], ["Ni", "4i", 0.339, 0, 0.4579], ["Pt", "4i", 0.0091, 0, 0.3323], ["Pt", "4i", 0.3367, 0, 0.11], ["Ga", "4i", 0.3248, 0, 0.7693]], "relaxed_in": "r²SCAN", "starting_structure": "a calculated one from the Alexandria database"}, "ground_state": {"method": "r²SCAN", "program": "dft", "energy_above_hull_meV_per_atom": 52, "magnetic_order": "ferromagnetic", "kind_of_order_is_decided_in_this_method": false}, "notes_on_the_results": {"notes": ["Spin–orbit coupling is added to the collinear state by second variation. In r²SCAN the spin moments within atomic spheres are Ni1 0.83, Ni2 0.54, Pt1 0.12, Pt2 0.12 μB.", "The easiest direction is [−0.43 0 1]. Spins along [1 0 0.63] cost 0.369 meV per magnetic atom more, and along b, the hardest, 0.774. The barrier between the first two is K = 1.46 MJ/m³, to within about 0.05 from the k-points and how they are summed.", "In meV per magnetic atom, the energy along [1 0 0.63] less that along [−0.43 0 1] is made of +0.344 from spin–orbit coupling in second variation with smearing, +0.025 from removing the smearing and +0.000 from the dipolar fields between the atoms (without a sample's shape). Half the change in each element's spin–orbit energy is Ni −0.034, Pt +0.386, Ga −0.002. That splits what two elements cause together equally between them, and would add up to the first part if second order were exact.", "Orbital moments are means over a site's atoms, projected on orthogonalised (Löwdin) atomic orbitals, in second variation, and positive where parallel to the atom's spin.", "The dipolar part is summed over the spin density of the run without spin–orbit coupling. It leaves out each atom's field on itself, taking an atom to be all the points that lie nearest to it.", "In its projected form, r²SCAN sees the spin density only along the direction that is being tested, so a tilt of the spins away from that direction has no exchange field. Symmetry lets the spins cant when they lie along some of these directions. The projected form leaves out the energy of that canting, which can exceed the whole anisotropy, and reverse its sign.", "The finest k-mesh has 2,400 points. The directions' energies are summed on it by tetrahedra, which have no smearing but converge more slowly with the k-mesh. The density, the spin and orbital moments and the elements' shares have a Gaussian smearing of 0.1 eV. The PAW data and the cutoff, of 627 eV, are the defaults of the DFT code.", "The remaining notes are on the crystal's structure and ground state.", "The magnetic order is undecided, since the lowest states are too close to rank with confidence."]}, "run_times": {"this_property": ["r²SCAN single point (9 atoms, 300 k-points, spin-polarised): 49 s on 8 vCPUs (Intel Xeon).", "NumPy and SciPy, dipolar sum over the spin density: 6 s on 8 vCPUs (Intel Xeon).", "r²SCAN single point with force-theorem magnetic anisotropy, continued from the converged state, 2 runs (9 atoms, 300 k-points, spin-polarised): 63 s and 4.4 min (2,400-point k-mesh for the non-self-consistent bands) on 8 vCPUs (Intel Xeon).", "Together these used 51 vCPU-minutes."]}}